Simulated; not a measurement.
{"property": "energy of a planar fault", "host": "Cu", "host_structure": "fcc", "fault": "twin lamella three spacings thick on (1 1 1)", "series": ["The twin lamella three spacings thick on (1 1 1) in fcc crystals", "Planar faults in fcc Cu"], "definition": "The energy is the excess over the perfect crystal, for each unit of the fault's area. The energy is the whole inclusion's, with both its faces.", "method": "r²SCAN, with plane waves and PAW, in a periodic cell of 15 atoms with no vacuum, and one fault in its 31 Å. The stacking defines the structure, so none was searched for. The atoms and the cell relaxed along the normal, keeping the threefold symmetry. The plane waves faded out smoothly about a cutoff of 450 eV, with Gaussian smearing of 0.2 eV, and energies are taken to zero width. It was relaxed on 24×24×2 k-points, and its energy is on 44×44×4. The DFT code's search for lower electronic states ran on each final structure, and included magnetic ones. PBEsol, RPBE and LDA repeated it as single points on r²SCAN's structures, at 360, 360 and 360 eV. The structures were scaled by 0.997 for PBEsol, 1.027 for RPBE and 0.984 for LDA, which brings the pure host to that functional's own volume. There is no spin–orbit coupling, and no vibration or temperature. Neighbours are listed out to 3.08 Å, or to 1.22 times the nearest one's distance if that is more.", "known_errors": "Against measured intrinsic faults in eight fcc metals, three of them from compilations, the median error was 7% (11 mJ/m²) in r²SCAN, 9% in PBEsol and 21% in RPBE. Other stackings weren't checked, nor any hcp metal but Co. Cells half as long again moved 14 faults' energies by 1.2 mJ/m² (0.5%) on average, and at most by 9 (2.5%). A metal's expansion is an estimate, corrected by the finer mesh's stress and a guessed stiffness, and can differ by 0.05 Å from its relaxed structure's.", "fault_energy_mJ_per_m2": {"r2SCAN": 48.5, "PBEsol": 44.6, "RPBE": 39.8, "LDA": 47.0}, "agreement": "The methods agree on the sign. They span 8.7, or 19% of their mean size.", "at_the_fault_r2SCAN": {"energy_for_each_cell_of_the_plane_meV": 16.8, "area_of_that_cell_ang2": 5.54, "on_the_coarser_mesh_mJ_per_m2": 51.9, "expansion_along_the_normal_ang": 0.01, "before_relaxing_mJ_per_m2": 48.9, "layers_by_cubic_or_hexagonal_stacking": "cccccchcchccccc", "nearest_inequivalent_atoms": [{"element": "Cu", "height_ang": -5.17, "stacking": "cubic", "neighbours_ang": "9 Cu at 2.528, 3 Cu at 2.532", "bader_charge_e": 0.0}, {"element": "Cu", "height_ang": -3.1, "stacking": "hexagonal", "neighbours_ang": "12 Cu at 2.530", "bader_charge_e": 0.0}, {"element": "Cu", "height_ang": -1.03, "stacking": "cubic", "neighbours_ang": "9 Cu at 2.527, 3 Cu at 2.531", "bader_charge_e": 0.0}]}, "perfect_crystal_r2SCAN": {"space_group": "Fm-3m (225)", "unstrained_cell_to_which_the_indices_refer": {"a_ang": 3.576, "b_ang": 3.576, "c_ang": 3.576, "alpha": 90.0, "beta": 90.0, "gamma": 90.0}, "bulk_modulus_at_fixed_shape_and_sites_GPa": 162, "atoms": [{"element": "Cu", "neighbours_ang": "12 Cu at 2.528", "bader_charge_e": 0.0}]}, "structure_r2SCAN": {"space_group": "P-3m1 (164)", "cell_ang": [[2.528, 0.0, 0.0], [1.264, 2.19, 0.0], [0.0, 0.0, 30.975]], "atoms_ang": ["Cu 0.000 0.000 -0.004", "Cu 2.528 1.460 2.060", "Cu 1.264 0.730 4.125", "Cu 0.000 0.000 6.189", "Cu 2.528 1.460 8.253", "Cu 1.264 0.730 10.316", "Cu 0.000 0.000 12.385", "Cu 1.264 0.730 14.453", "Cu 2.528 1.460 16.514", "Cu 0.000 0.000 18.582", "Cu 2.528 1.460 20.651", "Cu 1.264 0.730 22.714", "Cu 0.000 0.000 24.778", "Cu 2.528 1.460 26.842", "Cu 1.264 0.730 28.907"]}, "run_times": ["r²SCAN relaxation of the perfect crystal, in the DFT code (1 atoms): 12 s on 8 vCPUs (AMD EPYC).", "r²SCAN relaxation of a fault, with single points of it and of the perfect crystal, in the DFT code (15 atoms): 197 s on 16 vCPUs (AMD EPYC).", "PBEsol search for the perfect crystal's volume, in the DFT code (1 atoms): 4 s on 8 vCPUs (AMD EPYC).", "PBEsol single points on r²SCAN's structures, in the DFT code (15 atoms): 77 s on 16 vCPUs (AMD EPYC).", "RPBE search for the perfect crystal's volume, in the DFT code (1 atoms): 6 s on 8 vCPUs (AMD EPYC).", "RPBE single points on r²SCAN's structures, in the DFT code (15 atoms): 84 s on 16 vCPUs (AMD EPYC).", "LDA search for the perfect crystal's volume, in the DFT code (1 atoms): 4 s on 8 vCPUs (AMD EPYC).", "LDA single points on r²SCAN's structures, in the DFT code (15 atoms): 76 s on 16 vCPUs (AMD EPYC)."]}